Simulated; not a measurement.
{"material": "amorphous Ge₂₈S₅₆Se₁₆", "nominal_atomic_percent": {"Ge": 28.0, "S": 56.0, "Se": 16.0}, "how_its_cells_were_made": "A learned potential (a NEP) cooled 6 melts of about 100 atoms (starting temperature 1200 K) at 0.7 K/ps, under 0.3 GPa, and another, PET-MAD, annealed them. VASP, in r²SCAN+rVV10 without spin, then relaxed each glass's atoms and volume at 0 K. The melts were cooled under a load, which was chosen to bring six trial glasses near their measured densities. So fast a quench leaves more disorder than a real glass has, and the composition may really crystallise or unmix.", "cell": "Number 5 of 6. One cell's values scatter about the glass's.", "atoms_in_the_cell": {"Ge": 28, "S": 56, "Se": 16}, "structure": {"method": "A learned potential's quench, last relaxed in r²SCAN+rVV10 by our DFT code.", "cubic_cell_side_angstrom": 14.437, "positions_angstrom": {"Ge": [[0.68, 13.53, 4.22], [9.13, 14.09, 5.98], [6.17, 12.62, 10.26], [0.76, 10.65, 4.56], [1.01, 12.75, 12.57], [9.02, 0.56, 2.75], [11.03, 2.51, 0.38], [0.4, 1.97, 3.97], [4.5, 5.43, 14.12], [6.24, 1.47, 0.67], [8.09, 4.32, 14.31], [13.01, 3.72, 13.06], [4.84, 8.13, 11.92], [11.2, 7.53, 9.25], [1.93, 4.69, 5.37], [10.03, 10.02, 0.81], [13.72, 5.68, 11.04], [9.08, 8.71, 4.1], [10.54, 6.28, 5.97], [8.63, 13.73, 9.36], [14.37, 0.3, 9.8], [3.14, 13.86, 10.06], [7.96, 7.6, 10.91], [12.92, 4.42, 5.74], [12.35, 9.43, 2.9], [11.72, 13.69, 8.18], [2.61, 7.99, 5.64], [4.43, 13.4, 13.22]], "S": [[3.2, 6.77, 0.95], [11.14, 8.28, 14.41], [7.27, 0.0, 10.95], [11.19, 2.49, 12.59], [3.93, 4.97, 6.3], [9.26, 11.31, 13.58], [10.68, 13.76, 10.13], [0.85, 7.13, 10.4], [1.33, 9.63, 6.45], [10.03, 1.18, 4.64], [0.14, 9.28, 2.92], [7.81, 11.65, 9.1], [12.82, 8.94, 8.62], [8.33, 9.31, 2.08], [4.45, 5.94, 11.94], [2.5, 12.95, 14.26], [9.06, 6.46, 4.3], [13.72, 12.87, 8.74], [4.69, 13.13, 8.67], [8.18, 5.37, 11.02], [8.22, 0.7, 7.68], [12.17, 1.31, 7.46], [13.2, 3.04, 0.73], [10.6, 12.52, 6.67], [4.18, 2.23, 1.09], [6.93, 8.44, 12.69], [7.19, 1.84, 2.65], [13.56, 12.09, 4.95], [10.84, 4.15, 6.55], [12.88, 5.96, 13.07], [2.34, 12.08, 3.88], [4.18, 8.69, 4.16], [1.92, 0.94, 9.03], [8.5, 12.83, 3.02], [9.8, 4.11, 1.33], [2.05, 7.6, 13.93], [12.07, 5.48, 9.55], [0.12, 3.61, 11.45], [0.91, 0.69, 5.72], [1.35, 6.61, 4.41], [7.34, 2.42, 13.41], [0.17, 0.35, 2.45], [6.11, 13.72, 0.22], [9.65, 7.46, 7.66], [7.52, 13.06, 4.82], [4.87, 8.92, 9.83], [9.29, 5.37, 12.75], [14.32, 0.19, 12.05], [4.01, 0.59, 11.77], [10.43, 0.46, 1.03], [11.64, 11.21, 1.79], [12.92, 1.97, 9.27], [10.89, 12.51, 13.21], [12.9, 3.06, 3.98], [11.66, 7.55, 1.84], [12.28, 11.44, 12.15]], "Se": [[3.44, 6.77, 7.49], [3.56, 3.28, 13.71], [1.99, 11.89, 10.61], [13.93, 8.89, 10.53], [11.14, 9.59, 4.95], [6.6, 7.83, 8.95], [2.26, 3.32, 3.49], [12.75, 6.76, 5.3], [0.42, 3.95, 7.05], [6.44, 5.56, 1.03], [7.41, 9.45, 5.63], [14.01, 11.11, 13.51], [5.38, 11.48, 12.18], [10.09, 8.63, 11.04], [3.21, 9.33, 13.17], [6.0, 7.69, 4.89]]}}, "density": {"method": "The volume that VASP's r²SCAN+rVV10 gave after the learned potential's quench.", "known_error": "It was about 4% under the measured density in 32 chalcogenide glasses and films.", "g_per_cm3": 2.81}, "thermal_conductivity": {"method": "Calculated by the harmonic theory of Allen and Feldman, in r²SCAN+rVV10 without spin, by our plane-wave PAW DFT code. That relaxed the cell's atoms again at its volume, to 0.003 eV/Å, and found its force constants by perturbation theory, at 300 eV and Γ. They were interpolated to 4×4×4 wavevectors, with the long-ranged forces of the Born charges. A mode's diffusivity sums its couplings to the others by the heat flux, and we gave that sum's delta function a Gaussian's standard deviation of 0.58 meV, which is four spacings of the lower half of the modes. The modes have Bose–Einstein statistics, and the structure is frozen at every temperature. Anharmonicity, the long free paths of sound waves, any electrons' heat and a film's interfaces are left out.", "known_error": "It usually reads low, and it failed its check on changes. For about 35 chalcogenide glasses and films at room temperature, it gave a median of about 0.75 of the measured value, and 0.6 to 1.15 for eight in ten. Most bulk selenides read about 0.7, as did Ge₂Sb₂Te₅, the best-measured film, while one laboratory's films and two Te-rich glasses mostly read high. It followed the changes among bulk Ge–Ga–Se glasses, but among like tellurides it did worse than assuming none. Other temperatures are unchecked, and many such glasses soften or crystallise below 600 K.", "at_300_k_w_per_m_k": 0.17, "along_x_y_and_z_at_300_k_w_per_m_k": [0.192, 0.171, 0.146], "by_temperature_w_per_m_k": {"100 K": 0.14, "150 K": 0.154, "200 K": 0.162, "250 K": 0.167, "300 K": 0.17, "400 K": 0.173, "500 K": 0.174, "600 K": 0.175}}, "dielectric_response": {"method": "Perturbation theory in r²SCAN+rVV10 by our DFT code, on one shifted k-point, with the ions' part from the harmonic modes at Γ. One soft mode can dominate that part in a cell.", "known_error": "These weren't checked against measurements, and defect levels in a quenched cell's gap can inflate them. In 99 chalcogenide cells the electronic constant was a median 6% above that of a method in VASP, and the static one 9%.", "electronic_dielectric_constant": 4.37, "static_dielectric_constant": 5.65, "mean_born_charges_e": {"Ge": 2.4, "S": -1.05, "Se": -0.54}}, "run_times": ["r²SCAN+rVV10 relaxation, perturbation theory with a field and Allen–Feldman sums in our DFT code (100 atoms): 804 s on 16 vCPUs (AMD EPYC)."]}